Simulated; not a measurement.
{"formula": "Y2InGa", "space_group": "P4/mmm", "property": "optical response and colour of a metal", "method": {"name": "r²SCAN", "program": "dft", "known_error": "In our tests on 21 metals, its reflectance near 633 nm missed the measured one by 4 percentage points in the median, but by 19 to 28 in copper, TiN and AuAl₂, and in an earlier test by 38 in VN."}, "notes": ["The spectrum is that of independent particles, without local fields or spin–orbit coupling. The free electrons' damping isn't calculated, but taken as 0.1 eV. The transitions between bands are smeared by 0.1 eV, and their lifetimes, which would smooth peaks and dips, are left out.", "A reflectance is a flat surface's at normal incidence, and the colour is that of its mirror reflection in daylight. They and ε are means over polarisations. The film is free-standing and has that mean ε, and the sunlight is AM1.5G. The sphere is far smaller than the wavelength, and a value for a range is a mean over photon energy. The dip is the lowest clear local minimum from 390 to 750 nm, and its place is only rough.", "The lowest plasmon is taken as the first energy at which ε₁ rises through zero with an ε₂ under 2, or under 5 if that zero is sharp. The strongest peak of energy loss can lie far higher. Over 8 eV ε₁ often grazes zero, so the plasmon can be many eV wide, and another zero could have counted. Its energy hasn't been tested against measurement."], "values": {"unscreened_plasma_energy_of_free_electrons_eV": 3.88, "least_unscreened_plasma_energy_over_polarisations_eV": 3.27, "polarisation_of_plasmon_and_onset": "across c", "lowest_plasmon_eV": 12.84, "interband_onset_eV": null, "reflectance_percent": {"450 nm": 57, "550 nm": 54, "633 nm": 55, "650 nm": 55}, "permittivity_at_633_nm": {"ε1": 0.46, "ε2": 21}, "dip_in_reflectance": {"wavelength_nm": 530, "reflectance_percent": 54}, "interband_ε2": {"0.5 eV": 39, "0.75 eV": 38, "1 eV": 36, "1.25 eV": 28, "1.5 eV": 21, "2 eV": 21, "3 eV": 14, "5 eV": 7.6}, "colour_CIELAB": {"L*": 79, "a*": 1, "b*": -2, "C*": 2}, "sunlight_absorbed_by_an_opaque_piece_percent": 41, "daylight_through_a_10_nm_film_percent": 21, "width_of_hyperbolic_range_eV": 0.0, "absorption_of_a_small_sphere_in_water_um2_per_um3": {"400 to 700 nm": 14, "700 to 1350 nm": 5.5}, "mean_interband_ε2_from_800_to_2500_nm": 32}, "structure": {"cell": {"a": 3.461, "c": 8.186}, "sites": [["Y", "2g", 0, 0, 0.2672], ["In", "1c", 0.5, 0.5, 0], ["Ga", "1d", 0.5, 0.5, 0.5]], "relaxed_in": "r²SCAN", "starting_structure": "a calculated one from the Alexandria database"}, "ground_state": {"method": "r²SCAN", "program": "dft", "energy_above_hull_meV_per_atom": 75, "magnetic_order": "none"}, "notes_on_the_results": {"notes": ["The free electrons' plasma energy is 3.88 eV (4.2 across c and 3.3 along c). The plasmon is given for light polarised across c, where the crystal conducts best. That polarisation's ε₁ first rises through zero at 0.71 eV, but with an ε₂ of 32 that is too damped to count as a plasmon. The lowest zero that is sharp, or has little loss, is the plasmon at 12.84 eV.", "For light polarised across c, the ε₂ of the transitions between bands is already over 1 at 0.3 eV, the lowest energy that is looked at, so no onset is given. A clear window, in which it stays under 1 just above the plasmon, is looked for only where the plasmon lies under 5 eV.", "At 633 nm, by axis, ε is 1.9 + 23i across c and −2.4 + 17i along c.", "The absorption of a small sphere of it in water has no strong, clear peak between 0.5 and 5 eV, but rises to 62 μm² per μm³ by 5 eV. The sphere's plasmon needs ε₁ near −3.5 and a small ε₂.", "From 1.42 eV to 2.21 eV, ε₁ is negative for one polarisation and positive for another, and that is the widest of several such stretches. But to count as hyperbolic it has to be larger in size than ε₂ in both, and no such range is 0.05 eV wide. Within that stretch it comes nearest at 1.60 eV, where ε is 4.5 + 23i across c and −5.0 + 19i along c."]}, "run_times": {"this_property": ["r²SCAN single point with independent-particle optics (4 atoms, 588 k-points, 147-point k-mesh for the optics, 63 bands, k·p interpolation between the k-points): 26 s on 4 vCPUs (AMD EPYC)."]}}